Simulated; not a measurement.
{"formula": "TmVO3", "space_group": "Pnma", "property": "effective masses", "method": {"name": "r²SCAN+U without spin–orbit coupling or phonons, as the bare bands' conductivity masses, averaged over each edge's carriers at 300 K", "program": "Our DFT code and BoltzTraP2 26.3.1"}, "notes": ["A carrier's mass is the harmonic mean over directions.", "The distance to the next band is the least at one k-point, among the states within 0.1 eV of the edge.", "Real 4f levels, which are left out, can lie within the gap, and then take the place of a band edge.", "The moments are held in their order, which a real crystal may have lost at 300 K. Another order, even of nearly the same energy, can halve or double a heavy mass.", "These masses can depend strongly on the U, and with the same U two codes differed by a quarter in one of our tests. Real carriers in such a crystal may hop as small polarons, which are left out.", "Coordinates of k are in the reciprocal axes of the conventional cell.", "The remaining notes are on the crystal's structure and ground state.", "Tm is calculated as trivalent, with its 4f electrons held in the core, so their moment and levels are left out. Its PAW file is pslibrary's, regenerated with an added f projector that was set by agreement with VASP.", "Tm's empty 4f level may really lie below the conduction band, and narrow the gap.", "In our tests on oxides, the gap in r²SCAN with a U missed measured ones by 0.5 eV on average, and was about as often too wide as too narrow.", "r²SCAN+U can choose the wrong magnetic order, or give one to a crystal that really has none."], "caution": "Some of these results are doubtful; see the notes after them.", "values": {"electron_mass_mₑ": 5.7, "electron_masses_by_direction_mₑ": {"along a": 4.5, "along b": 6.0, "along c": 7.3}, "electron_density_of_states_mass_mₑ": 12, "effective_density_of_conduction_states_at_300_K_per_cm3": 1.1e+21, "conduction_bottom_at": "zone-boundary point k = (0.5, 0, 0.5)", "distance_to_the_next_conduction_band_of_its_spin_eV": 0.0, "hole_mass_mₑ": 5.9, "hole_masses_by_direction_mₑ": {"along a": 3.1, "along c": 10, "along b": 12}, "hole_density_of_states_mass_mₑ": 13, "effective_density_of_valence_states_at_300_K_per_cm3": 1.2e+21, "valence_top_at": "near k = (0.41, 0.1, 0.39)", "distance_to_the_next_valence_band_of_its_spin_eV": 0.0}, "structure": {"cell": {"a": 5.566, "b": 7.488, "c": 5.223}, "sites": [["Tm", "4c", 0.0742, 0.25, 0.4745], ["V", "4a", 0, 0, 0], ["O", "4c", 0.4556, 0.25, 0.6237], ["O", "8d", 0.1991, 0.5622, 0.6826]], "relaxed_in": "r²SCAN+U (U = 1 eV on V)", "starting_structure": "a calculated one from the Materials Project"}, "ground_state": {"method": "r²SCAN+U", "program": "our DFT code", "energy_above_hull_meV_per_atom": 0, "magnetic_order_without_4f_moments": "antiferromagnetic"}, "notes_on_the_results": {"notes": ["Two bands of one spin meet at the conduction bottom.", "The valence band comes within 0.02 eV of its top at the zone-boundary point k = (0.5, 0, 0.5) too.", "HSE06 puts the conduction bottom at Γ, so the electrons' masses may differ from these.", "HSE06 puts the valence top at zone-boundary point k = (0.5, 0, 0.5), so the holes' masses may differ from these.", "The gap of these bands, 1.43 eV, is well under HSE06's, 2.89, but HSE06 can overstate the gaps of such compounds, so either may be the nearer."], "on_the_method": {"known_error": "We have no test on magnets or on bands as narrow as its electrons' and holes', whose masses depend strongly on the functional and the U, and whose real carriers often hop as small polarons."}}, "run_times": {"this_property": ["Our DFT code, r²SCAN+U single point with band energies, 6 runs (20 atoms, 200 k-points, spin-polarised): from 22 s (bands at 2 k-points) to 61 s (bands at 320 k-points) on 16 vCPUs (AMD EPYC), summing to 4.6 min.", "BoltzTraP2, band interpolation and Boltzmann transport (20 atoms, 12 bands, 584 irreducible k-points): 10 s on 4 vCPUs (AMD EPYC).", "Together these used 75 vCPU-minutes."]}}